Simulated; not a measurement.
{"formula": "BaZnIrO5", "space_group": "C2/c", "property": "electric field gradients and quadrupole couplings", "method": {"name": "r²SCAN", "program": "dft", "known_error": "These runs use the DFT code's usual PAW data, as the ground state did."}, "notes": ["The gradients are for atoms at rest. Vzz is the tensor's principal value of largest size. A coupling is the size of eQVzz/h, for the isotope's tabulated quadrupole moment Q (Stone, IAEA, INDC(NDS)-0833, 2021). A site's number counts its element's sites in the structure's order.", "Spin–orbit coupling is left out, which can move the gradients at and beside Ir. In our tests it moved some heavy elements' by next to nothing, and Bi's in Bi₂Se₃ by over half.", "The gradients are those of the magnetic state, whose order, uneven filling of the orbitals or slight distortion can give a site a gradient or an asymmetry that the structure's symmetry forbids. Where it makes a site's atoms differ, the largest is given. An NQR line leaves out the hyperfine field of that order, which would split it.", "The gradient at Ir depends on how its open d shell is filled, which spin–orbit coupling, left out here, can change. In our tests on four salts of Fe with nearly degenerate d orbitals, the splittings were mostly 1.6 to 3 times too large.", "The remaining notes are on the crystal's structure and ground state.", "With spin–orbit coupling a gap in r²SCAN is usually too narrow, so it needn't be nearer the real one than the gap without.", "The magnetic orders were compared without spin–orbit coupling, which is strong on Ir, and can change which is lowest.", "r²SCAN can choose the wrong magnetic order, or give one to a crystal that really has none."], "caution": "Some of these results are doubtful; see the notes after them.", "structure": {"cell": {"a": 6.811, "b": 9.579, "c": 7.312, "beta": 111.02}, "sites": [["Ba", "4e", 0, 0.3386, 0.25], ["Zn", "4e", 0, 0.691, 0.25], ["Ir", "4a", 0, 0, 0], ["O", "4e", 0, 0.0591, 0.25], ["O", "8f", 0.0928, 0.1858, 0.5896], ["O", "8f", 0.2111, 0.4361, 0.9287]], "relaxed_in": "r²SCAN", "starting_structure": "a calculated one from the Alexandria database"}, "values": {"sites": {"Ba": {"Vzz_1e21_V_per_m2": 17.0, "asymmetry": 0.48, "isotope": "137Ba", "quadrupole_coupling_size_MHz": 97.1, "highest_NQR_line_MHz": 50.4}, "Zn": {"Vzz_1e21_V_per_m2": 2.69, "asymmetry": 0.39, "isotope": "67Zn", "quadrupole_coupling_size_MHz": 7.94, "highest_NQR_line_MHz": 2.32}, "Ir": {"Vzz_1e21_V_per_m2": 11.9, "asymmetry": 0.9, "Vzz_axis": "towards a neighbouring O", "isotope": "191Ir", "quadrupole_coupling_size_MHz": 234, "highest_NQR_line_MHz": 132}, "O1": {"Vzz_1e21_V_per_m2": 11.1, "asymmetry": 0.05, "isotope": "17O", "quadrupole_coupling_size_MHz": 6.89, "highest_NQR_line_MHz": 2.06}, "O2": {"Vzz_1e21_V_per_m2": 8.51, "asymmetry": 0.49, "isotope": "17O", "quadrupole_coupling_size_MHz": 5.27, "highest_NQR_line_MHz": 1.51}, "O3": {"Vzz_1e21_V_per_m2": 9.71, "asymmetry": 0.13, "isotope": "17O", "quadrupole_coupling_size_MHz": 6.01, "highest_NQR_line_MHz": 1.8}}}, "ground_state": {"method": "r²SCAN", "program": "dft", "energy_above_hull_meV_per_atom": 61, "magnetic_order": "antiferromagnetic"}, "notes_on_the_results": {"notes": ["By Löwdin's projections in the DFT code, Ir's d orbitals hold 6.55 electrons, and dxy + dx²−y² − (dxz + dyz)/2 − dz² is +0.07, with z along the axis of Vzz. These counts move charge from anions to cations, so they compare only between sites with like neighbours, and to about 0.03 electron. A positive imbalance makes Vzz more positive, but uneven p orbitals, which aren't counted, often outweigh it.", "The gradient at Ir is less sure than the known error says.", "Where the asymmetry is near 1, Vzz's sign and axis say little.", "The remaining notes are on the crystal's structure and ground state.", "The ground state's band edges weren't searched for again with spin–orbit coupling, so its gap with that may be too wide.", "Without a U, the gap in r²SCAN of a compound with moments on an open d shell can be several times too narrow."]}, "run_times": {"this_property": ["r²SCAN single point with electric field gradients (32 atoms, 96 k-points, spin-polarised): 43 s on 16 vCPUs (Intel Xeon).", "r²SCAN single point (32 atoms, 96 k-points, spin-polarised): 55 s on 16 vCPUs (AMD EPYC).", "Together these used 26 vCPU-minutes."]}}